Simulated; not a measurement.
{"formula": "AgScO2", "space_group": "R-3m", "property": "point defect", "of": {"defect": "Sr on Ag's site"}, "method": {"name": "HSE06 supercell at one k-point, with the atoms held where r²SCAN left them after a search in PBEsol, and corrected for its size", "program": "VASP 6.6.1, with our DFT code for the band gap and the permittivities, and pydefect 0.10.1 for the correction", "known_error": "Twenty donors' levels were 0.13 eV from measured ones on average, but the eight deeper than 0.1 eV were 0.3 off and the worst 1.2."}, "notes": ["Charges from +1 to −1 were calculated, in a supercell of 64 atoms whose images lie 9.7 Å apart. There, at one mean-value k-point, away from Γ, VASP relaxed ten defect structures with PBEsol, and then, with r²SCAN, the best at each charge that the defect held. A relaxation stops, often at its first step in the second functional, once it is predicted to gain under 4 meV more in the first or 8 meV in the second, and that gain is counted. One that runs out of steps may have up to 50 meV left. The size correction (after Kumagai and Oba) uses a static permittivity of 8.4 to 14.1 by axis.", "Only the nearest neighbours are listed, so longer bonds may be left out.", "The remaining notes are on the crystal's structure and ground state.", "r²SCAN puts Cu's and Ag's filled d levels too high, so such a compound's gap is typically 0.8 to 1.5 eV too narrow, and can close."], "caution": "Some of these results are doubtful; see the notes after them.", "values": {"host_band_gap_eV": 3.51, "stable_charges": [1, 0], "further_charges_may_be_stable": true, "transition_levels": [{"charges": "+1/0", "above_valence_band_eV": 3.15, "below_conduction_band_eV": 0.36}]}, "structure": {"cell": {"a": 3.204, "c": 18.604}, "sites": [["Ag", "3a", 0, 0, 0], ["Sc", "3b", 0, 0, 0.5], ["O", "6c", 0, 0, 0.1116]], "relaxed_in": "r²SCAN", "starting_structure": "a calculated one from the Materials Project"}, "ground_state": {"method": "r²SCAN", "program": "our DFT code", "energy_above_hull_meV_per_atom": 0, "magnetic_order": "none"}, "notes_on_the_results": {"notes": ["VASP then ran HSE06 on three of the defect's structures and on the perfect cell, with the atoms held. Those are the states that were stable in r²SCAN or might become so, and the hybrid hasn't tested any other charge. The valence-band top is the perfect cell's highest level, moved by r²SCAN's step from its k-point to the true top, and the gap of 3.5 eV is HSE06's by our DFT code.", "As the Fermi level rises through the gap, the defect's charge goes from +1 to 0. (+1/0) lies 3.15 eV above the valence-band top and 0.36 eV below the conduction-band bottom. No negative state was found to be stable in the gap (but no starting structure put a second electron into the first one's distortion).", "Counting from the valence-band top, the study from r²SCAN's energies, in the same gap, has (+1/0) at 2.92 eV. That study's energy at a charge of 0 isn't plain r²SCAN's, whose self-interaction tends to spread a carrier. The trapped electron's energy is taken from its orbital, as calculated in the same structure without that carrier. Not all of that study's levels are settled.", "At a charge of +1, it has 2 O at 2.31 Å, where Ag had 2 O at 2.08 Å, and lies 0.9 Å off the site. At a charge of 0, with one unpaired electron and 40% of the atoms' spin on two Ag, it has 4 O at 2.37 to 2.82 Å, where Ag had 2 O at 2.08 Å, and lies 1.2 Å off the site, and one Ag atom has moved 0.9 Å away from the defect's site.", "With self-interaction taken out, the study in r²SCAN traps an electron 0.59 eV from the conduction-band bottom, at a charge of 0. Methods can differ by half an eV or more on such a carrier, even on one structure.", "At a charge of −1 the extra electrons spread widely from each of the search's usual starting structures that settled in PBEsol, whose conduction band lies too low. So two distorted starting structures were relaxed again at a k-point where that band lies 0.36 eV higher. None gave a settled structure with those electrons localised in the gap. A DX centre isn't ruled out.", "HSE06 often makes so wide a gap too narrow, by a few tenths of an eV or, in the widest, by over 2 eV, so levels may lie further from one edge or both than is given, and one just inside the true gap may be missed."]}, "run_times": {"this_property": ["Our DFT code, r²SCAN single point (4 atoms, 196 k-points): 5 s on 4 vCPUs (AMD EPYC).", "Our DFT code, HSE06 single point with band energies, 2 runs (4 atoms, 196 k-points): 13 s (bands at 1 k-point) and 21 s (bands at 2 k-points) on 16 vCPUs (AMD EPYC).", "Our DFT code, r²SCAN single point with band energies (4 atoms, 432 k-points, bands at 4 k-points): 6 s on 4 vCPUs (AMD EPYC).", "Our DFT code, r²SCAN DFPT Γ-point phonons, permittivity and Born charges with their ground state (4 atoms, 196 k-points, further k-points of its own for the field's response): 20 s on 4 vCPUs (AMD EPYC).", "pydefect, finite-size charge corrections, 19 runs: 2 to 6 s each on 4 vCPUs (AMD EPYC), summing to 64 s.", "Its runs, timed or not, include those on the perfect crystal, and the semilocal search for the defect's structures."]}}